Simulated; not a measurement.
{"formula": "Rb2LiAsO4", "space_group": "Cmc2_1", "property": "band gap", "method": {"name": "HSE06, without phonons or spin–orbit coupling, but for the values that name the coupling", "program": "dft"}, "notes": ["Coordinates of k are in the reciprocal axes of the conventional cell."], "structure": {"cell": {"a": 5.803, "b": 11.713, "c": 7.876}, "sites": [["Rb", "4a", 0, 0.0583, 0], ["Rb", "4a", 0, 0.3962, 0.1483], ["Li", "4a", 0, 0.2039, 0.4192], ["As", "4a", 0, 0.3103, 0.7055], ["O", "4a", 0, 0.1666, 0.6732], ["O", "4a", 0, 0.3665, 0.5062], ["O", "8b", 0.2373, 0.355, 0.8107]], "relaxed_in": "r²SCAN", "starting_structure": "a measured one from the Crystallography Open Database"}, "values": {"band_gap_eV": 5.67, "gap_type": "indirect", "valence_top_at": "zone-boundary point k = (0, 1, 0)", "conduction_bottom_at": "Γ", "least_direct_gap_eV": 5.71, "least_direct_gap_at": "Γ", "band_gap_with_spin_orbit_eV": 5.67}, "ground_state": {"method": "r²SCAN", "program": "dft", "energy_above_hull_meV_per_atom": 0, "band_gap_eV": 4.58, "magnetic_order": "none"}, "notes_on_the_results": {"notes": ["Spin–orbit coupling doesn't change the gap in r²SCAN on this structure, and so is taken not to change HSE06's."], "on_the_method": {"known_error": "In our tests on crystals other than halides to which it gave 4 to 6 eV, HSE06 missed 14 measured band gaps by 0.4 eV on average, nearly always too narrow, and 28 edges of absorption by as much, either way."}}, "run_times": {"this_property": ["HSE06 single point with band energies (16 atoms, 32 k-points, bands at 1 k-point): 25 s on 16 vCPUs (AMD EPYC).", "r²SCAN+SOC single point with band energies (16 atoms, 45 k-points, with a search for the band edges over many further k-points): 51 s on 16 vCPUs (AMD EPYC).", "Together these used 20 vCPU-minutes.", "Of these, the runs added for a study of the band edges with spin–orbit coupling (methods run: r²SCAN+SOC) used 14 vCPU-minutes.", "A calculation may also rest on runs that weren't added for it."]}}